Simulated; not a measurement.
{"formula": "Hg2Cr2O8·H2O", "space_group": "C2/c", "property": "Seebeck coefficient against doping and temperature", "of": {"carriers": "holes"}, "method": {"name": "Boltzmann equation at a constant relaxation time, on r²SCAN's bands with spin–orbit coupling and without rVV10", "program": "The DFT code and BoltzTraP2 26.3.1", "known_error": "In our only tests with gaps over 1 eV in r²SCAN, on three oxides and TiCoSb, whose gaps reach 2.2 eV, it fell short of all 14 measured coefficients, typically by a third. Our checks add no k-points between the lines that a note describes, so a value can occasionally be off by several times what they show, above all where many bands cross near an edge, as in a supercell."}, "notes": ["Each mass is that of one parabolic band with as many holes and the same conductivity or Seebeck coefficient.", "The values without an axis are for grains of all orientations side by side. In so low a symmetry the axes are the conductivity's principal ones, which are found anew at each doping and temperature.", "While one sign of carrier conducts, the coefficient depends on how the relaxation time changes with energy, and not on its length. The second set of values has scattering in proportion to the density of states, which in doped crystals missed measurements by more, nearly always falling short, and sometimes had the wrong sign.", "Doping only moves the Fermi level in the static crystal's bands, which is crude at 10²¹ per cm³. Phonon drag and polarons are left out, and whether the crystal can be so doped or so heated isn't calculated.", "The remaining notes are on the crystal's structure and ground state.", "The gap in r²SCAN+rVV10 is typically 20 to 30% too narrow, by our tests."], "caution": "Some of these results are doubtful; see the notes after them.", "structure": {"cell": {"a": 11.892, "b": 5.113, "c": 13.065, "beta": 108.53}, "sites": [["Hg", "8f", 0.1245, 0.2245, 0.3743], ["Cr", "8f", 0.1489, 0.3068, 0.0983], ["O", "4e", 0, 0.8538, 0.25], ["O", "8f", 0.049, 0.3617, 0.1651], ["O", "8f", 0.0857, 0.1701, 0.9847], ["O", "8f", 0.2008, 0.4001, 0.573], ["O", "8f", 0.2458, 0.3742, 0.8302], ["H", "8f", 0.0325, 0.264, 0.708]], "relaxed_in": "r²SCAN+rVV10", "starting_structure": "a measured one from the Crystallography Open Database"}, "values": {"net_doping_per_cm3": [1e+18, 1e+19, 1e+20, 1e+21], "seebeck_coefficient_microvolt_per_K": {"300 K": [720, 522, 324, 131], "600 K": [777, 579, 380, 182], "900 K": [808, 609, 411, 212]}, "seebeck_coefficient_with_scattering_by_density_of_states_microvolt_per_K": {"300 K": [690, 491, 294, 100], "600 K": [751, 552, 354, 156], "900 K": [787, 589, 390, 192]}, "seebeck_coefficient_by_axis_microvolt_per_K": {"best conducting": {"300 K": [718, 519, 321, 123], "600 K": [766, 567, 368, 168], "900 K": [818, 619, 421, 222]}, "second": {"300 K": [726, 527, 330, 143], "600 K": [789, 590, 392, 194], "900 K": [795, 596, 398, 198]}, "third": {"300 K": [717, 518, 320, 127], "600 K": [781, 583, 384, 189], "900 K": [814, 615, 417, 219]}}, "conductivity_over_relaxation_time_1e18_per_ohm_m_s": {"300 K": [0.0053, 0.053, 0.52, 4.5], "600 K": [0.0034, 0.034, 0.34, 3.0], "900 K": [0.0024, 0.024, 0.24, 2.2]}, "conductivity_over_relaxation_time_by_axis_1e18_per_ohm_m_s": {"best conducting": {"300 K": [0.0073, 0.073, 0.72, 6.2], "600 K": [0.0044, 0.044, 0.44, 3.8], "900 K": [0.003, 0.03, 0.3, 2.8]}, "second": {"300 K": [0.0058, 0.057, 0.57, 5.0], "600 K": [0.004, 0.04, 0.4, 3.7], "900 K": [0.003, 0.03, 0.29, 2.6]}, "third": {"300 K": [0.0029, 0.028, 0.28, 2.3], "600 K": [0.0018, 0.018, 0.18, 1.6], "900 K": [0.0013, 0.013, 0.13, 1.2]}}, "fermi_level_below_the_valence_band_top_eV": {"300 K": [-0.16, -0.1, -0.04, 0.03], "600 K": [-0.38, -0.26, -0.14, -0.01], "900 K": [-0.61, -0.44, -0.26, -0.07]}, "conductivity_mass_in_electron_masses": {"300 K": [5.3, 5.3, 5.4, 6.3], "600 K": [8.2, 8.2, 8.3, 9.3], "900 K": [12, 12, 12, 13]}, "seebeck_mass_in_electron_masses": {"300 K": [5.8, 5.8, 5.7, 5.1], "600 K": [4.5, 4.5, 4.5, 4.1], "900 K": [3.8, 3.8, 3.8, 3.5]}, "highest_power_factor_over_relaxation_time_1e10_W_per_m_K2_s": {"300 K": 8.6, "600 K": 10, "900 K": 9.9}, "doping_at_that_power_factor_per_cm3": {"300 K": 5e+20, "600 K": 9e+20, "900 K": 1e+21}, "seebeck_coefficient_at_that_power_factor_microvolt_per_K": {"300 K": 181, "600 K": 195, "900 K": 212}, "gap_of_these_bands_eV": 2.34}, "ground_state": {"method": "r²SCAN+rVV10", "program": "dft", "energy_above_hull_meV_per_atom": 1, "magnetic_order": "none"}, "notes_on_the_results": {"notes": ["The holes are so heavy that they may hop rather than move in bands, which the calculation assumes.", "The bands have a gap of 2.34 eV, against a gap of 2.39 eV without spin–orbit coupling.", "The sums count the calculated bands' states within 1.2 eV of the band edges, with BoltzTraP2's limit on the Fermi function's argument (fd._FD_XMAX) set to 60. For the second set, our script finds the mean squared velocity at each energy in bins of 0.005 meV, on up to eight randomly shifted k-meshes.", "BoltzTraP2 interpolated the bands from 956 k-points that symmetry leaves distinct, and misses further points near the edges by about 1 meV. The crystal's lattice planes lie up to 12.4 Å apart, so each k-point near a band edge was put on a line of 16 across the zone, at right angles to those planes. As a check, the sums were repeated with lines of half as many, and with a Fourier series that is smoother from one line to the next, each time with other random shifts. That changes the given tables of Seebeck coefficients and conductivities by 2% or less, with a coefficient's size taken as at least 86 μV/K and at most 500.", "The highest power factor is sought among the dopings of 10¹⁷ to 10²¹ per cm³ that give the coefficient the carriers' own sign, and leave the Fermi level within 0.5 eV of the gap. At 900 K it is still rising at one of those limits."]}, "run_times": {"this_property": ["r²SCAN single point (30 atoms, 30 k-points): 13 s on 4 vCPUs (AMD EPYC).", "r²SCAN single point (30 atoms, 120 k-points): 19 s on 16 vCPUs (Intel Xeon).", "r²SCAN single point with band energies, 3 runs (30 atoms, 30 k-points): from 11 s (bands at 65 k-points) to 15 s (bands at 45 k-points) on 16 vCPUs (AMD EPYC), summing to 41 s.", "r²SCAN+SOC single point with band energies, 3 runs (30 atoms, 30 k-points): from 50 s (bands at 39 k-points) to 94 s (bands at 90 k-points) on 16 vCPUs (Intel Xeon), summing to 3.5 min.", "r²SCAN+SOC single point with band energies, 5 runs (30 atoms, 30 k-points, bands at 156 k-points): 2.0 to 6.8 min each on 16 vCPUs (Intel Xeon), summing to 19 min.", "BoltzTraP2, band interpolation and Boltzmann transport, 3 runs (30 atoms, 24 bands): from 21 s (484 irreducible k-points) to 35 s (956 irreducible k-points) on 4 vCPUs (AMD EPYC), summing to 90 s.", "Together these used 6.5 vCPU-hours."]}}